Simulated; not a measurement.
{"formula": "C17H9ClN2O2", "space_group": "P-1", "property": "effective masses", "method": {"name": "r²SCAN+rVV10 without spin–orbit coupling or phonons, as the bare bands' conductivity masses, averaged over each edge's carriers at 300 K", "program": "The DFT code and BoltzTraP2 26.3.1"}, "notes": ["A carrier's mass is the harmonic mean over directions.", "The distance to the next band is the least at one k-point, among the states within 0.1 eV of the edge.", "Values are capped at 50 mₑ. A heavier mass is only rough, and the interpolation's noise can make it far too light.", "Coordinates of k are in the reciprocal axes of the conventional cell.", "The remaining notes are on the crystal's structure and ground state.", "In a crystal of molecules, the gap in r²SCAN+rVV10 was typically 35 to 45% narrower than by G₀W₀ in our tests."], "structure": {"cell": {"a": 7.807, "b": 8.083, "c": 12.512, "alpha": 71.87, "beta": 77.69, "gamma": 59.72}, "sites": [["C", "2i", 0.009, 0.3896, 0.3025], ["C", "2i", 0.0434, 0.7506, 0.6303], ["C", "2i", 0.0742, 0.4228, 0.6736], ["C", "2i", 0.1173, 0.1076, 0.7236], ["C", "2i", 0.119, 0.3047, 0.1155], ["C", "2i", 0.1739, 0.714, 0.5337], ["C", "2i", 0.2024, 0.3899, 0.5739], ["C", "2i", 0.2434, 0.0608, 0.6266], ["C", "2i", 0.2488, 0.5389, 0.5041], ["C", "2i", 0.2843, 0.2029, 0.5513], ["C", "2i", 0.2999, 0.2734, 0.0388], ["C", "2i", 0.3359, 0.3367, 0.1995], ["C", "2i", 0.3383, 0.7706, 0.0692], ["C", "2i", 0.3428, 0.2376, 0.933], ["C", "2i", 0.3862, 0.7343, 0.962], ["C", "2i", 0.4309, 0.2886, 0.0902], ["C", "2i", 0.4735, 0.7828, 0.1194], ["H", "2i", 0.019, 0.1093, 0.3479], ["H", "2i", 0.0845, -0.0045, 0.7842], ["H", "2i", 0.2121, 0.8274, 0.4817], ["H", "2i", 0.1999, 0.7821, 0.1153], ["H", "2i", 0.2397, 0.2273, 0.8927], ["H", "2i", 0.307, 0.9133, 0.615], ["H", "2i", 0.2853, 0.7187, 0.9234], ["H", "2i", 0.3442, 0.5116, 0.4279], ["H", "2i", 0.3777, 0.1765, 0.4743], ["O", "2i", 0.0253, 0.7053, 0.8963], ["O", "2i", 0.4004, 0.3592, 0.2706], ["N", "2i", 0.0335, 0.2814, 0.7469], ["N", "2i", 0.1467, 0.3487, 0.2083], ["Cl", "2i", 0.4106, 0.8259, 0.2533]], "relaxed_in": "r²SCAN+rVV10", "starting_structure": "a measured one from the Crystallography Open Database"}, "values": {"electron_mass_mₑ": 8.9, "electron_masses_by_direction_mₑ": {"at 2° from b": 3.4, "at 3° from the normal to the bc plane": 26, "at 2° from the normal to the ab plane": "over 50"}, "electron_density_of_states_mass_mₑ": 9.1, "effective_density_of_conduction_states_at_300_K_per_cm3": 6.9e+20, "conduction_bottom_at": "near k = (0.18, 0.01, 0.27)", "distance_to_the_next_conduction_band_eV": 0.12, "hole_mass_mₑ": 8.6, "hole_masses_by_direction_mₑ": {"at 16° from [10−1]": 3.3, "at 15° from the normal to the ac plane": 37, "at 20° from [101]": "over 50"}, "hole_density_of_states_mass_mₑ": 9.1, "effective_density_of_valence_states_at_300_K_per_cm3": 6.9e+20, "valence_top_at": "zone-boundary point k = (0, 0, 0.5)", "distance_to_the_next_valence_band_eV": 0.01}, "ground_state": {"method": "r²SCAN+rVV10", "program": "dft", "energy_above_hull_meV_per_atom": 276, "magnetic_order": "none"}, "notes_on_the_results": {"notes": ["The conduction band comes within 0.02 eV of its bottom at the zone-boundary point k = (0, 0, 0.5) too.", "Electrons, whose edge lies at a point near k = (0.18, 0.01, 0.27): 3.40 mₑ at 2° from b, 26.5 at 3° from the normal to the bc plane and 330 at 2° from the normal to the ab plane, with a harmonic mean of 8.94. Their band comes within 0.02 eV of that edge at the zone-boundary point k = (0, 0, 0.5), where the gap counts as direct. Their density-of-states mass, with all bands and valleys, is 9.13 mₑ. At the edge's own wavevector, the next band lies 0.38 eV higher. Among the states within 0.1 eV of the edge, that vertical distance falls to about 0.12 eV.", "Holes, whose edge lies at the zone-boundary point k = (0, 0, 0.5): 3.30 mₑ at 16° from [10−1], 37.1 at 15° from the normal to the ac plane and 55 at 20° from [101], with a harmonic mean of 8.62. Their density-of-states mass, with all bands and valleys, is 9.13 mₑ. At the edge's own wavevector, the next band lies 0.24 eV lower. Among the states within 0.1 eV of the edge, that vertical distance falls to about 0.01 eV.", "The remaining notes are on the crystal's structure and ground state.", "Its volume ends 7% smaller than in the measured structure from which it began. The calculation leaves out thermal and zero-point expansion."], "on_the_method": {"known_error": "We have no test on crystals of molecules or on bands as narrow as its electrons' and holes', whose masses depend strongly on the functional, and whose real carriers often hop as small polarons."}}, "run_times": {"this_property": ["r²SCAN+rVV10 single point with band energies, 6 runs (62 atoms, 18 k-points): from 20 s (bands at 1 k-point) to 1.9 min (bands at 320 k-points) on 16 vCPUs, summing to 5.0 min.", "BoltzTraP2, band interpolation and Boltzmann transport (62 atoms, 5 bands, 570 irreducible k-points): 4 s on 4 vCPUs (Intel Xeon).", "Together these used 80 vCPU-minutes."]}}